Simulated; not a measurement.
{"material": "amorphous SiO₂/largely crystalline HfO₂ with an oxide layer of 75% Ce and 25% Dy", "family": "dipole layers between amorphous silica and largely crystalline hafnia", "design": {"dopant": "Ce", "codopant": "Dy", "share": 25}, "added_cations_1e14_per_cm2": {"Ce": 5.44, "Dy": 1.81}, "method": "Learned potentials made this structure. NEP89 quenched the two films, and PET-MAD relaxed them, and then, with every mass set to 25 u, melted the middle of the stack at 5000 K, held it at 3200 K for 4.5 ps, cooled it to 1400 K in 9 ps and then to 100 K, and relaxed it. r²SCAN in our DFT code at 500 eV (PAW, Γ point, dipole correction) then relaxed it for up to 12 steps, towards 0.12 eV/Å. Atoms tagged 0 stayed where the potentials put them, and those tagged 2 moved as one body. The undoped stacks' and crystalline oxides' values were calculated beforehand in our DFT code, with the same PAW files. A threshold shift is the vacuum step of a blank, which is the same stack with a layer of HfO₂, less this stack's. The learned potential is poor for open 4f shells, so it melted Y in place of Dy, and only the DFT relaxation tells the two apart. There Dy is trivalent, with its 4f electrons held in the core, so their levels are left out of the gap.", "check_against_measurements": {"summary": "This method missed its check against measured shifts twice. At first, against the stack with no layer, only three of La, Al, Y, Mg and Sc had the right sign, where four were asked. The blank was brought in after that, and Ti, Ta, Sr and three lanthanides were tried, the last with Y standing in for them in the melt. Differences between layers were then 0.32 V off (root mean square), where 0.25 was allowed and predicting no change gives 0.44. Against the blank, ten of the 11 shifts were too negative, and two of the three measured as positive weren't reproduced. The most negative shift was about twice the largest reported for it, and for the four new elements with negative measured shifts, differences were no better than predicting none. So the check supports a large change's direction, and not its size. Most measured doses are unknown, and two values are inferred from abstracts. The other elements, and the gap, thickness and energy, are unchecked.", "properties": {"threshold shift": {"bar": "missed, with differences between layers 0.32 V off, where 0.25 was allowed and predicting no change gives 0.44, and two of three measured positive shifts not reproduced", "least_change_taken_as_resolved": "0.75 V"}}}, "limits": "There is no silicon channel, gate metal or fixed charge, and the layer was put at the interface by hand. The potentials have no explicit long-range electrostatics. PET-MAD's energies favour large dipoles more than r²SCAN's do, so it probably exaggerates differences between layers. The slab's free faces can set its gap. The melt's height is fixed by an assumed volume for each oxide, which the added thickness mostly repeats.", "caution": "Some of these results are doubtful; see the notes after them.", "zero_of_the_shifts": "The blank only adds HfO₂ to HfO₂, which should shift nothing, yet its vacuum step lies 0.26 ± 0.05 V from that of the stack with no layer, for an unknown cause. So the zero of these shifts is unsure by about that much, and those from the blank were mostly more negative than the measured ones.", "cells": 126, "threshold_shift_V": {"mean": -0.391, "standard_error": 0.057}, "added_thickness_angstrom": {"mean": 2.899, "standard_error": 0.024}, "slab_gap_r2SCAN_plus_HSE06_opening_eV": {"mean": 2.756, "standard_error": 0.045}, "energy_per_cation_from_crystalline_oxide_eV": {"mean": 0.386, "standard_error": 0.029}, "single_cells_shifts_V": [-0.0, -1.13, -0.45, -0.5, -1.36, 0.51, -1.44, -1.22, -0.65, -0.73, -0.82, -0.23, 0.08, -0.64, -0.81, -0.75, -0.64, -1.59, -0.8, -0.57, -0.9, -0.26, -0.53, 0.72, 0.22, 0.04, -1.67, 0.01, -1.45, -0.44, 0.14, -1.17, -1.2, -0.71, 0.24, 0.27, -0.11, -0.45, -0.89, -0.1, -0.29, 0.23, -0.72, -0.83, -0.74, -0.48, 0.19, 1.09, -0.45, -0.03, -0.87, -0.39, -0.85, 0.6, -0.5, 0.02, -0.12, 0.14, -0.64, 0.25, -0.46, -0.27, -0.14, -0.77, -0.28, -0.67, -1.43, -1.34, -0.1, -0.27, -0.13, 0.24, -2.04, -0.74, -1.51, -0.89, -0.23, -0.64, -0.68, -0.87, 0.43, -0.45, -0.72, 0.86, -1.41, 0.57, 0.88, -0.46, -1.15, -0.28, -0.54, 0.17, -0.11, -0.36, 0.08, -0.27, -0.2, -0.75, -1.03, -0.65, -0.64, 0.39, -0.73, 1.08, -0.16, -1.37, -0.43, -1.11, 0.33, -0.75, -0.84, -0.79, 0.71, 0.15, -0.26, 0.5, -0.1, -0.23, 0.17, 0.17, 1.24, 0.12, -0.54, -0.2, 0.81, -1.74], "report": "Means over 126 cells, each ± its standard error. Learned potentials melted, quenched and relaxed them, and r²SCAN relaxed their middles further.\nLeft out: 1 because the run crashed or passed its time limit; 1 because the gap was under 0.2 eV.\nThreshold shift from the blank: −0.39 ± 0.06 V. Single cells scatter by 0.64 V, with quartiles of −0.77, −0.45 and +0.04 V.\nThat is a dipole of −0.14 ± 0.02 D for each added cation, counted positive where the hafnia's side is positive.\nFrom the stack with no layer, the shift would be −0.13 ± 0.06 V. The check against measurements didn't settle which zero is better.\nFormal ionic charges on the same atoms, with no electronic screening, would give −1.81 ± 0.35 V from the blank.\nIn 4 of the cells, HSE06 at fixed atoms moves the shift by −0.07 ± 0.03 V. That isn't included.\nNo measured shift was compared for Ce.\nMeasured with Dy alone, in other stacks: about −0.25 V from a 1 nm cap, of which an unknown share reached the interface (Van Elshocht et al., Journal of Vacuum Science and Technology B 27, 209, 2009).\nCe: effective coordination number 4.9, with Ce–O bonds of 2.22 Å. Of its oxygens, 41% also bind Si and 53% Hf. Its depths have a standard deviation of 2.2 Å.\nDy: effective coordination number 5.5, with Dy–O bonds of 2.27 Å. Of its oxygens, 43% also bind Si and 53% Hf. Its depths have a standard deviation of 2.1 Å.\nAgainst the stack with no layer, Si–O–Si bridges change by −3.3 ± 0.2 a cell, and oxygens on just one Si by +6.9 ± 0.4. Against the blank, whose HfO₂ itself opens about two bridges, they change by −1.3 ± 0.2 and +2.9 ± 0.4.\nThickness added to the stack with no layer: +2.90 ± 0.02 Å. The melt was held 2.92 Å taller, by an assumed 40.3 Å³ for each added cation with its oxygen, so this thickness mostly repeats an input.\nGap of the whole slab: 2.76 ± 0.05 eV, against 5.09 in the blank. It is r²SCAN's mean of 1.29 eV, plus the 1.47 eV that HSE06 adds in 4 of the cells.\nIn r²SCAN the highest filled state lies 93% on O, with 37% in the two unmelted outer layers. In r²SCAN the lowest empty state lies 96% on Ce, with 0% in the two unmelted outer layers. A state's shares are as our DFT code divides it among the atoms, and another division would give other shares.\nEnergy to take in a cation from CeO₂ (space group 225, relaxed in r²SCAN in VASP) and Dy₂O₃ (space group 206, relaxed in r²SCAN in VASP): +0.39 ± 0.03 eV. It includes what the fast quench leaves in the glass.\nThe learned potential is poor for open 4f shells, so it melted Y in place of Dy, and only the DFT relaxation tells the two apart. There Dy is trivalent, with its 4f electrons held in the core, so their levels are left out of the gap.\nr²SCAN's root mean square force on the melted atoms was 0.27 eV/Å before it relaxed them. The largest force left in a cell has a median of 0.10 eV/Å, and is at most 1.35.", "notes_on_the_results": {"known_limit": "Where our DFT code holds a lanthanide's 4f shell in the core, it uses pslibrary's PAW files with an added f projector. That projector was set by agreement with VASP, so a repeat in VASP isn't wholly independent. "}, "run_times": ["melt and quench of 2 cells with the learned potential PET-MAD, 64 runs (167 atoms): 2,269 to 6,037 s each on 4 vCPUs (AMD EPYC, Intel Xeon).", "r²SCAN relaxation in our DFT code, 127 runs (167 atoms): 453 to 4,989 s each on 16 vCPUs (AMD EPYC, Intel Xeon).", "HSE06 single point in our DFT code, 4 runs (167 atoms): 740 to 1,771 s each on 16 vCPUs (Intel Xeon).", "r²SCAN relaxation in our DFT code, with no result as it passed its time limit: 21,604 s on 16 vCPUs (Intel Xeon)."]}